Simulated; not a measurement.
{"formula": "Cr2B3", "space_group": "Cmcm", "property": "plasma frequency and Fermi velocity", "method": {"name": "r²SCAN", "program": "The DFT code and BoltzTraP2 26.3.1", "known_error": "In our tests on 28 metals, its plasma frequencies missed the measured ones by 13% in the median and were mostly too high, most of all in the magnets Fe and FeSn, at 1.7 and 2.6 times the measured."}, "notes": ["BoltzTraP2 interpolated the bands from 2714 irreducible k-points. The sums over the Fermi surface are at 300 K, without spin–orbit coupling. The plasma frequency is Drude's, unscreened. All electrons are taken to have one mean free path λ, which isn't calculated. Correlations that make electrons heavier are left out.", "These are the figures of the magnetic order that is given, and can change much with that order.", "The remaining notes are on the crystal's structure and ground state.", "r²SCAN puts the magnetic metals Cr, Fe and Co too low in energy beside many of their compounds, so one that has been made can seem unstable, most of all where that element is among its competing phases.", "r²SCAN can give a metal moments that are too large, or that the real one lacks, and can choose the wrong order."], "caution": "Some of these results are doubtful; see the notes after them.", "values": {"plasma_frequency_eV": 2.29, "rms_fermi_velocity_1e5_m_per_s": 1.91, "resistivity_times_mean_free_path_1e-16_ohm_m2": 19.3, "lowest_plasma_frequency_eV": 1.85, "highest_plasma_frequency_eV": 2.89, "resistivity_times_mean_free_path_along_best_axis_1e-16_ohm_m2": 13.0, "resistivity_times_mean_free_path_along_worst_axis_1e-16_ohm_m2": 28.0}, "structure": {"cell": {"a": 3.011, "b": 18.015, "c": 2.935}, "sites": [["Cr", "4c", 0, 0.0731, 0.25], ["Cr", "4c", 0, 0.7964, 0.25], ["B", "4c", 0, 0.3813, 0.25], ["B", "4c", 0, 0.4762, 0.25], ["B", "4c", 0, 0.6722, 0.25]], "relaxed_in": "r²SCAN", "starting_structure": "a measured one from the Crystallography Open Database"}, "ground_state": {"method": "r²SCAN", "program": "dft", "energy_above_hull_meV_per_atom": 12, "magnetic_order": "antiferromagnetic"}, "notes_on_the_results": {"notes": ["The plasma frequency is 2.89 eV along a, 1.99 along c and 1.85 along b, with a root mean square of 2.29.", "The resistivity times λ is 13.0 × 10⁻¹⁶ Ω m² along a, 23.4 along c and 28.0 along b, with a harmonic mean of 19.3.", "These figures aren't quite converged: between the two densest k-meshes that were used, the lowest, the middle and the highest plasma frequency differ by 0.05, 0.05 and 0.09 eV, and their root mean square by 3%.", "The remaining notes are on the crystal's structure and ground state.", "In its magnetic order, a distortion strains the crystal by up to 0.2% and shifts atoms by up to 0.01 Å, which is averaged out in the structure that is given."]}, "run_times": {"this_property": ["r²SCAN single point with band energies, 12 runs (20 atoms, 640 k-points, spin-polarised): from 1.7 min (bands at 128 k-points) to 3.0 min (bands at 474 k-points) on 16 vCPUs, summing to 26 min.", "BoltzTraP2, band interpolation and Boltzmann transport, 4 runs (20 atoms, 18 bands): from 5 s (128 irreducible k-points) to 50 s (2,714 irreducible k-points) on 4 vCPUs (AMD EPYC), summing to 70 s.", "Together these used 7.0 vCPU-hours."]}}